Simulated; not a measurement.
{"formula": "LaNbO4", "space_group": "C2/c", "property": "lattice thermal conductivity", "of": {"temperature_K": 300}, "method": {"name": "the phonons' Boltzmann equation with three-phonon, four-phonon and isotope scattering, and wave-like tunnelling between branches, on forces from r²SCAN", "program": "The DFT code, phono3py 4.13 and FourPhonon 1.3, with our own scripts for the force constants", "known_error": "In our test of r²SCAN near 300 K on 44 crystals that are bonded in three dimensions, it lay typically 13% above single crystals' measured values and 50% above polycrystals', and one in ten was off by a factor of 2."}, "notes": ["The conductivity is a mean over directions, for the perfect lattice as it is at 0 K, whether or not that survives to this temperature.", "The force constants were fitted to the forces in 118 randomly displaced supercells, with Born charges found by perturbation theory with r²SCAN.", "The strongest bonds set the cubic forces' share, which says little of a loosely held atom.", "The carriers' medians are weighted by the heat that each mode carries, and that of the free path needn't be the product of the other two. These medians follow whichever modes still carry the heat, so more scattering can raise them.", "Branches are counted from the lowest at each wavevector.", "The phonons' mesh has 770 wavevectors, and a listed mode's share of the heat is that of all its equivalent wavevectors together. The modes nearest Γ also stand for the longer waves that the mesh misses, so their shares, and those of the lowest frequencies, depend on the mesh. The four-phonon rates are sampled at random, so the lifetime and share of a mode that is scattered mostly that way can be far off.", "Tunnelling between branches is in the conductivity, and is left out of the shares of the heat and of the medians. Tunnelling isn't calculated again for any figure in grains, with one isotope or without four-phonon scattering.", "The grains' walls are taken to scatter every phonon.", "Wavevectors q are in the reciprocal axes of the conventional cell.", "The remaining notes are on the crystal's structure and ground state.", "In a wide-gap oxide of Ti, V, Nb, Ta, Mo or W, the gap in r²SCAN is typically 0 to 15% below the measured edge of absorption, by our tests."], "structure": {"cell": {"a": 7.4, "b": 11.562, "c": 5.24, "beta": 131.51}, "sites": [["La", "4e", 0, 0.1287, 0.25], ["Nb", "4e", 0, 0.6069, 0.25], ["O", "8f", 0.1496, 0.2949, 0.6601], ["O", "8f", 0.2385, 0.4665, 0.1791]], "relaxed_in": "r²SCAN", "starting_structure": "a measured one from the Crystallography Open Database"}, "values": {"conductivity_W_per_m_K": 2.8, "conductivity_by_axis_W_per_m_K": {"a": 2.7, "b": 2.3, "c": 3.2}, "principal_conductivities_W_per_m_K": [2.3, 2.7, 3.3], "isotopically_pure_conductivity_W_per_m_K": 2.8, "conductivity_in_100_nm_grains_W_per_m_K": 2.4, "lattice_thermal_diffusivity_mm2_per_s": 1.2, "isochoric_heat_capacity_MJ_per_m3_K": 2.31, "heat_carriers": {"median_free_path_nm": 5.1, "median_speed_km_per_s": 2.7, "median_lifetime_ps": 2.2, "percent_of_heat_capacity_that_carries_half_the_heat": 2.5}, "frequency_below_which_heat_is_carried_cm-1": {"50%": 74, "90%": 350}, "percent_of_heat_by_frequency_cm-1": {"0 to 50": 30, "50 to 100": 30, "100 to 150": 14, "150 to 200": 7, "200 to 250": 4, "250 to 300": 3, "300 to 350": 4, "350 to 400": 4, "400 to 450": 2, "over 450": 4}, "percent_of_heat_by_branch": {"1": 14, "2": 25, "3": 21, "4": 4, "5": 3, "6": 3, "7 to 36": 31}, "modes_that_carry_the_most_heat": [{"branch": 3, "at": "q = (0, 0, 1/11)", "equivalent_wavevectors": 2, "frequency_cm-1": 49, "speed_km_per_s": 6.1, "lifetime_ps": 13, "percent_of_heat": 2.7}, {"branch": 3, "at": "q = (1/7, 0, 0)", "equivalent_wavevectors": 2, "frequency_cm-1": 53, "speed_km_per_s": 6.0, "lifetime_ps": 12, "percent_of_heat": 2.5}, {"branch": 3, "at": "q = (0, 1/5, 0)", "equivalent_wavevectors": 2, "frequency_cm-1": 31, "speed_km_per_s": 5.2, "lifetime_ps": 19, "percent_of_heat": 2.2}, {"branch": 3, "at": "q = (0, 1/5, 1/11)", "equivalent_wavevectors": 4, "frequency_cm-1": 56, "speed_km_per_s": 5.6, "lifetime_ps": 7.3, "percent_of_heat": 2.1}, {"branch": 3, "at": "q = (1/7, 1/5, 0)", "equivalent_wavevectors": 4, "frequency_cm-1": 60, "speed_km_per_s": 5.5, "lifetime_ps": 7.7, "percent_of_heat": 2.1}, {"branch": 2, "at": "q = (0, 1/5, 0)", "equivalent_wavevectors": 2, "frequency_cm-1": 17, "speed_km_per_s": 2.9, "lifetime_ps": 52, "percent_of_heat": 1.8}, {"branch": 2, "at": "q = (1/7, 0, −1/11)", "equivalent_wavevectors": 2, "frequency_cm-1": 24, "speed_km_per_s": 4.5, "lifetime_ps": 18, "percent_of_heat": 1.8}, {"branch": 2, "at": "q = (1/7, 1/5, 0)", "equivalent_wavevectors": 4, "frequency_cm-1": 34, "speed_km_per_s": 3.2, "lifetime_ps": 15, "percent_of_heat": 1.4}], "heat_capacity_weighted_anharmonic_linewidth_percent_of_frequency": 3.3, "cubic_forces_at_classical_thermal_displacements_percent_of_harmonic": 15, "four_phonon_percent_of_heat_carrying_phonons_scattering": 21, "tunnelling_percent_of_conductivity": 16}, "ground_state": {"method": "r²SCAN", "program": "dft", "energy_above_hull_meV_per_atom": 0, "magnetic_order": "none"}, "notes_on_the_results": {"notes": ["The direction of the lowest principal value lies along b.", "The conductivity would be 28% higher without four-phonon scattering, and 2% lower in the relaxation-time approximation.", "Our own correction for the longest sound waves, which phono3py's mesh samples poorly, gives 9% of the conductivity.", "A separate calculation of its harmonic spectrum, by frozen waves, found no imaginary mode at its own wavevectors."]}, "run_times": {"this_property": ["Drawing of randomly displaced supercells: 2 s on 4 vCPUs (Intel Xeon).", "r²SCAN single point, 96 runs: from 9 s (36 atoms, 4 k-points) to 43 s (60 atoms, 4 k-points) on 4 vCPUs, summing to 36 min.", "r²SCAN single point, 26 runs: from 10 s (36 atoms, 18 k-points) to 26 s (60 atoms, 12 k-points) on 16 vCPUs, summing to 6.5 min.", "r²SCAN DFPT permittivity and Born charges with their ground state (12 atoms, 60 k-points, 96-point k-mesh for the field's response in a reduced basis): 71 s on 16 vCPUs (AMD EPYC).", "phono3py and FourPhonon, phonon Boltzmann transport with three-phonon scattering and randomly sampled four-phonon processes, after a fit of force constants to given forces (12 atoms, 770 three-phonon q-points): 5.7 min on 16 vCPUs (Intel Xeon).", "Together these used 6.0 vCPU-hours."]}}